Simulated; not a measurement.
{"formula": "Ba2ScGaSe5", "space_group": "Cmc2_1", "property": "phonon spectrum", "method": {"name": "harmonic phonons by finite displacements in r²SCAN+rVV10", "program": "The DFT code for the forces and phonopy 4.13 for the dynamical matrices, with our own scripts for the force constants, their interpolation and the sums", "known_error": "In our tests of r²SCAN on insulators without moments, the highest optical frequency at Γ, without any longitudinal shift, was typically 1.3% from the measured one (91 crystals) and the entropy at 298 K 1.2% (62), with nine in ten within about 6 and 4%, but one soft polar mode was 30% too low. Those tests had phonopy's usual interpolation, and not this one, which hasn't been tested against measurement. It's least sure for the softest sound waves, which it can make too stiff or too soft, and so for the displacements, above all in layers, chains or molecules."}, "notes": ["The force constants are from frozen waves at 6 distinct wavevectors, on a superlattice that is at least 8 Å across.", "The LO–TO splitting is from Born charges and ε∞ found by perturbation theory with r²SCAN.", "On a superlattice under 10 Å across the displacements may be off by 5% or more, since it has few of the long waves on which they rest.", "The sums over the modes are given whether or not the crystal survives to each temperature, and leave out anharmonicity and thermal expansion.", "An instability between the calculated wavevectors could be missed, as could a weak one to a uniform strain.", "The Debye temperature is that of a Debye spectrum with the same mean frequency, and can lie far from the usual one, which rests on the sound waves.", "Wavevectors q are in the reciprocal axes of the conventional cell. After ≡ comes the shortest equivalent one.", "The remaining notes are on the crystal's structure and ground state.", "The gap in r²SCAN+rVV10 is typically 20 to 30% too narrow, by our tests."], "structure": {"cell": {"a": 4.107, "b": 18.608, "c": 13.159}, "sites": [["Ba", "4a", 0, 0.1216, 0], ["Ba", "4a", 0, 0.131, 0.3673], ["Sc", "4a", 0, 0.2073, 0.6631], ["Ga", "4a", 0, 0.4395, 0.2556], ["Se", "4a", 0, 0.05, 0.6501], ["Se", "4a", 0, 0.296, 0.0307], ["Se", "4a", 0, 0.3122, 0.3079], ["Se", "4a", 0, 0.3459, 0.6813], ["Se", "4a", 0, 0.5008, 0.4118]], "relaxed_in": "r²SCAN+rVV10", "starting_structure": "a calculated one from the Alexandria database"}, "values": {"has_imaginary_modes": false, "highest_frequency_cm-1": 292, "optical_frequencies_at_gamma_cm-1": [33, 45, 47, 54, 56, 60, 65, 67, 68, 75, 76, 77, 82, 85, 87, 88, 91, 99, 102, 112, 115, 116, 119, 120, 121, 124, 125, 129, 129, 132, 133, 150, 150, 156, 157, 170, 170, 172, 177, 185, 185, 193, 193, 204, 210, 240, 241, 249, 265, 280, 290], "frequencies_at_zone_boundary_cm-1": {"q = (1, 0, 0) ≡ (0, 1, 0)": [21, 37, 38, 39, 39, 42, 52, 59, 59, 60, 60, 71, 71, 73, 79, 82, 87, 87, 92, 92, 96, 103, 113, 113, 115, 115, 118, 120, 124, 127, 129, 130, 133, 135, 150, 153, 155, 161, 170, 170, 172, 176, 186, 186, 193, 193, 205, 212, 247, 256, 259, 274, 282, 292], "q = (0, 0, 1/2)": [22, 22, 33, 33, 40, 40, 56, 56, 61, 61, 64, 64, 76, 76, 78, 78, 86, 86, 90, 90, 104, 104, 115, 115, 116, 116, 122, 122, 122, 122, 131, 131, 133, 133, 154, 154, 160, 160, 171, 171, 174, 174, 185, 185, 193, 193, 208, 208, 241, 241, 262, 262, 290, 290], "q = (1, 0, 1/2) ≡ (0, 1, 1/2)": [28, 28, 44, 44, 47, 47, 51, 51, 60, 60, 64, 64, 77, 77, 77, 77, 85, 85, 90, 90, 102, 102, 115, 115, 116, 116, 120, 120, 121, 121, 127, 127, 133, 133, 153, 153, 161, 161, 171, 171, 173, 173, 186, 186, 193, 193, 207, 207, 251, 251, 265, 265, 289, 289], "q = (1/2, 1/2, 0)": [51, 54, 58, 61, 68, 71, 74, 78, 78, 79, 83, 86, 88, 92, 93, 93, 100, 101, 106, 108, 110, 113, 113, 119, 124, 126, 127, 128, 136, 139, 141, 146, 149, 149, 150, 151, 155, 156, 161, 161, 182, 182, 183, 185, 194, 194, 202, 203, 240, 243, 245, 246, 263, 264], "q = (1/2, 1/2, 1/2)": [52, 52, 59, 59, 70, 70, 76, 76, 80, 80, 83, 83, 88, 88, 94, 94, 99, 99, 109, 109, 112, 112, 117, 117, 125, 125, 129, 129, 136, 136, 145, 145, 148, 148, 150, 150, 156, 156, 161, 161, 182, 182, 184, 184, 194, 194, 202, 202, 242, 242, 245, 245, 264, 264]}, "dispersion_cm-1": {"(ζ, 0, 0)": {"ζ = 0": [0, 0, 0, 33, 45, 47, 54, 56, 60, 65, 67, 68, 75, 77, 77, 82, 85, 87, 88, 91, 99, 102, 112, 115, 116, 119, 121, 121, 124, 125, 129, 129, 132, 137, 150, 150, 156, 157, 170, 172, 177, 185, 185, 189, 193, 204, 210, 240, 241, 249, 249, 265, 280, 290], "ζ = 1/2*": [52, 54, 58, 61, 69, 70, 75, 77, 79, 79, 84, 86, 89, 90, 92, 93, 100, 101, 106, 110, 110, 112, 113, 119, 125, 126, 127, 128, 137, 138, 141, 147, 147, 150, 151, 151, 155, 156, 161, 161, 182, 182, 183, 185, 194, 194, 202, 203, 240, 243, 245, 246, 263, 264], "ζ = 1": [21, 37, 38, 39, 39, 42, 52, 59, 59, 60, 60, 71, 71, 73, 79, 82, 87, 87, 92, 92, 96, 103, 113, 113, 115, 115, 118, 120, 124, 127, 129, 130, 133, 135, 150, 153, 155, 161, 170, 170, 172, 176, 186, 186, 193, 193, 205, 212, 247, 256, 259, 274, 282, 292]}, "(0, ζ, 0)": {"ζ = 0": [0, 0, 0, 33, 45, 47, 54, 58, 60, 65, 67, 68, 77, 77, 80, 82, 85, 87, 88, 92, 99, 102, 112, 115, 116, 119, 120, 122, 124, 125, 129, 129, 132, 133, 150, 153, 157, 164, 170, 170, 172, 177, 185, 186, 193, 193, 210, 210, 240, 249, 262, 276, 280, 290], "ζ = 1/2*": [15, 21, 27, 35, 45, 47, 52, 55, 60, 61, 65, 70, 75, 78, 80, 81, 85, 86, 90, 91, 99, 102, 112, 114, 117, 118, 118, 120, 125, 126, 128, 130, 130, 135, 150, 152, 156, 163, 170, 170, 172, 176, 186, 186, 193, 193, 206, 212, 244, 251, 261, 275, 281, 291], "ζ = 1": [21, 37, 38, 39, 39, 42, 52, 59, 59, 60, 60, 71, 71, 73, 79, 82, 87, 87, 92, 92, 96, 103, 113, 113, 115, 115, 118, 120, 124, 127, 129, 130, 133, 135, 150, 153, 155, 161, 170, 170, 172, 176, 186, 186, 193, 193, 205, 212, 247, 256, 259, 274, 282, 292]}, "(0, 0, ζ)": {"ζ = 0": [0, 0, 0, 35, 45, 47, 54, 56, 60, 67, 68, 68, 75, 77, 78, 82, 85, 87, 88, 91, 99, 107, 112, 115, 116, 119, 120, 121, 124, 125, 129, 132, 132, 133, 150, 156, 156, 166, 170, 170, 172, 177, 185, 185, 193, 193, 204, 213, 241, 241, 259, 265, 290, 290], "ζ = 1/4*": [11, 17, 21, 32, 47, 48, 49, 54, 61, 67, 68, 68, 72, 75, 77, 82, 84, 87, 89, 90, 101, 106, 113, 115, 116, 118, 120, 121, 124, 124, 129, 132, 133, 133, 152, 155, 157, 164, 171, 172, 172, 176, 185, 185, 193, 193, 205, 211, 241, 241, 260, 264, 290, 290], "ζ = 1/2": [22, 22, 33, 33, 40, 40, 56, 56, 61, 61, 64, 64, 76, 76, 78, 78, 86, 86, 90, 90, 104, 104, 115, 115, 116, 116, 122, 122, 122, 122, 131, 131, 133, 133, 154, 154, 160, 160, 171, 171, 174, 174, 185, 185, 193, 193, 208, 208, 241, 241, 262, 262, 290, 290]}}, "density_of_states": {"bin_width_cm-1": 20, "percent_of_modes": [0, 2, 8, 13, 11, 13, 12, 12, 5, 9, 5, 1, 6, 3, 1]}, "mean_frequency_cm-1": 134, "mean_frequency_by_element_cm-1": {"Ba": 90, "Sc": 194, "Ga": 168, "Se": 133}, "debye_temperature_of_the_mean_frequency_K": 257, "widest_gap_cm-1": 0, "zero_point_energy_meV_per_atom": 24.9, "vibrational_free_energy_meV_per_atom": {"50 K": 24, "100 K": 18, "200 K": -6, "298 K": -41, "600 K": -194, "1000 K": -456}, "vibrational_entropy_J_per_K_mol_atoms": {"50 K": 5.6, "100 K": 15.5, "200 K": 29.9, "298 K": 39.3, "600 K": 56.3, "1000 K": 69.0}, "isochoric_heat_capacity_J_per_K_mol_atoms": {"50 K": 10.1, "100 K": 18.2, "200 K": 22.8, "298 K": 23.9, "600 K": 24.7, "1000 K": 24.8}, "isochoric_specific_heat_at_298_K_J_per_g_K": 0.275, "mean_on_site_force_constant_N_per_m": {"Ba": 75, "Sc": 109, "Ga": 142, "Se": 95}, "rms_displacement_along_one_axis_at_298_K_Å": {"Ba": 0.107, "Sc": 0.099, "Ga": 0.106, "Se": 0.103}, "rms_displacement_along_one_axis_at_0_K_Å": {"Ba": 0.04, "Sc": 0.049, "Ga": 0.045, "Se": 0.044}, "rms_displacement_by_axis_at_298_K_Å": {"Ba": {"a": 0.09, "b": 0.116, "c": 0.112}, "Sc": {"a": 0.093, "b": 0.103, "c": 0.101}, "Ga": {"a": 0.098, "b": 0.107, "c": 0.112}, "Se": {"a": 0.096, "b": 0.106, "c": 0.106}}}, "ground_state": {"method": "r²SCAN+rVV10", "program": "dft", "energy_above_hull_meV_per_atom": 4, "magnetic_order": "none"}, "notes_on_the_results": {"notes": ["For the interpolation, each force constant, apart from the dipoles' part, which is summed by Ewald's method, is shared among its pair's periodic images, with weights that fall as the seventh power of their distance, and the shares are then adjusted to meet Born and Huang's conditions of rotational invariance and zero stress. That leaves the modes at the superlattice's own wavevectors as they were calculated.", "The optical frequencies at Γ are without the shift of the longitudinal modes, which takes none above the highest.", "The zone's boundary is listed only where a wave doubles the cell. The softest mode there has 53% of its kinetic energy on Ba and 39% on Se, and moves the atoms mostly along c. Ba moves furthest.", "The spectrum has no gap wider than 6 cm⁻¹.", "The dispersion's lines are in the reciprocal axes of the conventional cell, and run from Γ up to the wave that doubles the primitive cell. A point with * is interpolated, which is least sure for the lowest branches, and can make a real mode imaginary, or an imaginary one real. At ζ = 0 the longitudinal modes have their shift for that direction. On a superlattice under 10 Å across, a low mode with * can be off by half or more, as one was in our test of HfVGe."]}, "run_times": {"this_property": ["r²SCAN+rVV10 single point, 145 runs: from 14 s (18 atoms, 64 k-points) to 1.9 min (36 atoms, 32 k-points) on 16 vCPUs, summing to 1.7 h.", "r²SCAN DFPT permittivity and Born charges with their ground state (18 atoms, 40 k-points, further k-points of its own for the field's response): 79 s on 16 vCPUs (Intel Xeon).", "phonopy, phonon spectrum and thermal properties from given force constants (18 atoms): 4 s on 4 vCPUs (AMD EPYC).", "phonopy, phonon spectrum and thermal properties from given force constants (18 atoms): 27 s on 1 vCPU (Intel Xeon).", "phonopy, phonon density of states from given force constants (18 atoms): 7 s on 1 vCPU (Intel Xeon).", "phonopy, phonon dispersion from given force constants (18 atoms): 1 s on 1 vCPU (Intel Xeon).", "Together these used 28 vCPU-hours."]}}